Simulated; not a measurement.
{"formula": "Mn7ZnN2", "space_group": "P4/mmm", "property": "magnetic moments under pressure", "method": {"name": "r²SCAN, from cells of slightly less and more volume with the shape and atoms relaxed, at 0 K", "program": "dft", "known_error": "In our tests of r²SCAN on three strongly magnetic metals, the net moment's fall with pressure was within 12% of the measured one in two of them, but three times too small in YFe₂, and in 29 crystals whose d ln m/d ln V was 1 or more, another meta-GGA found no magnetic order in half, and typically differed by a factor of two in the rest."}, "notes": ["r²SCAN can give V, Cr or Mn moments that are too large, or that the real metal lacks, and may then make it far too soft. In one test, on ten metals in which a third or more of the atoms were of those elements and had at least 1 μB, three bulk moduli were 24 to 43% below the measured ones, and the rest within 18%.", "The remaining notes are on the crystal's structure and ground state.", "r²SCAN can give a metal moments that are too large, or that the real one lacks, and can choose the wrong order.", "r²SCAN's large moments on Mn made several metals' volumes over 5% too large in our tests."], "structure": {"cell": {"a": 3.967, "c": 7.715}, "sites": [["Mn", "1a", 0, 0, 0], ["Mn", "1b", 0, 0, 0.5], ["Mn", "1c", 0.5, 0.5, 0], ["Mn", "4i", 0, 0.5, 0.2371], ["Zn", "1d", 0.5, 0.5, 0.5], ["N", "2g", 0, 0, 0.2471]], "relaxed_in": "r²SCAN", "starting_structure": "a calculated one, made by putting other elements into a structure from the Materials Project or the Crystallography Open Database and relaxing it with the learned potential PET-OMat"}, "values": {"log_moment_slope_with_log_volume": 0.76, "hydrostatic_bulk_modulus_GPa": 133}, "ground_state": {"method": "r²SCAN", "program": "dft", "energy_above_hull_meV_per_atom": 0, "magnetic_order": "ferrimagnetic"}, "notes_on_the_results": {"notes": ["With 2% less and more volume (steps of 0.02 in ln V), and the shape and atoms relaxed, in the same magnetic order, the pressure changes by +2.80 and −2.51 GPa, which is a bulk modulus of 133 GPa. Each 1% of volume changes a by 0.35% and c by 0.29%.", "The integral of the spin density's size, which is 2.45 μB per atom, changes by −1.53% when squeezed and by +1.53% when stretched, so d ln m/d ln V is 0.76. The net moment changes by −0.043 and +0.057 μB per formula unit."]}, "run_times": {"this_property": ["r²SCAN relaxation in a fixed cell, 5 runs (10 atoms, 810 k-points, spin-polarised): from 15 s (1 step) to 29 s (4 steps) on 16 vCPUs (AMD EPYC), summing to 1.8 min."]}}